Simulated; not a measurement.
{"formula": "Na3Ce2CrS6", "space_group": "C2/m", "property": "electric field gradients and quadrupole couplings", "method": {"name": "r²SCAN", "program": "dft", "known_error": "In our tests on 74 crystals, none a known magnet or with a U, 83 quadrupole couplings lay typically 10% from the measured ones, but small ones can be far off, and in four salts with nearly degenerate d orbitals Fe's Mössbauer splittings were mostly 1.6 to 3 times too large."}, "notes": ["The gradients are for atoms at rest. Vzz is the tensor's principal value of largest size. A coupling is the size of eQVzz/h, for the isotope's tabulated quadrupole moment Q (Stone, IAEA, INDC(NDS)-0833, 2021). A site's number counts its element's sites in the structure's order.", "Spin–orbit coupling is left out, which can move the gradients at and beside Ce. In our tests it moved some heavy elements' by next to nothing, and Bi's in Bi₂Se₃ by over half.", "The gradients are those of the magnetic state, whose order, uneven filling of the orbitals or slight distortion can give a site a gradient or an asymmetry that the structure's symmetry forbids. Where it makes a site's atoms differ, the largest is given. An NQR line leaves out the hyperfine field of that order, which would split it.", "The remaining notes are on the crystal's structure and ground state.", "r²SCAN leaves the 4f electron of trivalent Ce at the Fermi level, which can make an insulator a metal. A partly filled 4f shell has several states in r²SCAN, and a calculation can end in one that is up to 0.1 eV per atom above the lowest.", "Without a U, r²SCAN can turn an insulating sulfide or selenide with moments into a metal, as r²SCAN did GaV₄S₈ in our tests, though most such metals had no gap in HSE06 either.", "r²SCAN can give a metal moments that are too large, or that the real one lacks, and can choose the wrong order."], "caution": "Some of these results are doubtful; see the notes after them.", "structure": {"cell": {"a": 6.885, "b": 11.936, "c": 7.013, "beta": 109.19}, "sites": [["Na", "2a", 0, 0, 0], ["Na", "4g", 0, 0.3366, 0], ["Ce", "4h", 0, 0.167, 0.5], ["Cr", "2d", 0, 0.5, 0.5], ["S", "4i", 0.2754, 0, 0.7184], ["S", "8j", 0.2245, 0.3505, 0.725]], "relaxed_in": "r²SCAN", "starting_structure": "a calculated one from the Alexandria database"}, "values": {"sites": {"Na1": {"Vzz_1e21_V_per_m2": 1.06, "asymmetry": 0.64, "Vzz_axis": "towards a neighbouring S", "isotope": "23Na", "quadrupole_coupling_size_MHz": 2.67, "highest_NQR_line_MHz": 1.42}, "Na2": {"Vzz_1e21_V_per_m2": -0.62, "asymmetry": 0.08, "Vzz_axis": "at 14° to its shortest bond (to S)", "isotope": "23Na", "quadrupole_coupling_size_MHz": 1.57, "highest_NQR_line_MHz": 0.786}, "Ce": {"Vzz_1e21_V_per_m2": null}, "Cr": {"Vzz_1e21_V_per_m2": -0.92, "asymmetry": 0.42, "isotope": "53Cr", "quadrupole_coupling_size_MHz": 3.33, "highest_NQR_line_MHz": 1.71}, "S1": {"Vzz_1e21_V_per_m2": 6.33, "asymmetry": 0.03, "isotope": "33S", "quadrupole_coupling_size_MHz": 10.6, "highest_NQR_line_MHz": 5.31}, "S2": {"Vzz_1e21_V_per_m2": 6.38, "asymmetry": 0.04, "isotope": "33S", "quadrupole_coupling_size_MHz": 10.7, "highest_NQR_line_MHz": 5.35}}}, "ground_state": {"method": "r²SCAN", "program": "dft", "energy_above_hull_meV_per_atom": 73, "magnetic_order": "ferromagnetic", "kind_of_order_is_decided_in_this_method": false}, "notes_on_the_results": {"notes": ["In 10²¹ V/m², Vzz comes out as +6.44 (asymmetry 0.15) at Ce. That isn't given as a value, since the f shell may be partly filled, and this calculation can't be relied on for which of its orbitals are filled.", "At Cr, S1 and S2, a coarser mesh of k-points may change the gradient by up to a quarter, or by 0.04 × 10²¹ V/m² where it is small.", "The remaining notes are on the crystal's structure and ground state.", "The magnetic order is undecided, since the lowest states are too close to rank with confidence."]}, "run_times": {"this_property": ["r²SCAN single point with electric field gradients, 2 runs (12 atoms, spin-polarised): 1.8 min (7×7×7 k-mesh) and 4.9 min (800 k-points) on 16 vCPUs (Intel Xeon)."]}}